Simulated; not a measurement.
{"formula": "Li3LaP2", "space_group": "P-3m1", "property": "electric field gradients and quadrupole couplings", "method": {"name": "r²SCAN", "program": "dft", "known_error": "In our tests on 74 crystals, 83 quadrupole couplings of various elements lay typically 10% from the measured ones, and within 25% four times in five, though small ones can be far off."}, "notes": ["The gradients are for atoms at rest. Vzz is the tensor's principal value of largest size. A coupling is the size of eQVzz/h, for the isotope's tabulated quadrupole moment Q (Stone, IAEA, INDC(NDS)-0833, 2021). A site's number counts its element's sites in the structure's order."], "values": {"sites": {"Li1": {"Vzz_1e21_V_per_m2": -0.017, "asymmetry": 0.0, "isotope": "7Li", "quadrupole_coupling_size_MHz": 0.016, "highest_NQR_line_MHz": 0.008}, "Li2": {"Vzz_1e21_V_per_m2": 0.022, "asymmetry": 0.0, "isotope": "7Li", "quadrupole_coupling_size_MHz": 0.021, "highest_NQR_line_MHz": 0.011}, "La": {"Vzz_1e21_V_per_m2": -1.64, "asymmetry": 0.0, "Vzz_axis": "along c", "isotope": "139La", "quadrupole_coupling_size_MHz": 8.16, "highest_NQR_line_MHz": 1.75}, "P": {"Vzz_1e21_V_per_m2": 0.41, "asymmetry": 0.0}}}, "structure": {"cell": {"a": 4.238, "c": 6.899}, "sites": [["Li", "1a", 0, 0, 0], ["Li", "2d", "1/3", "2/3", 0.1373], ["La", "1b", 0, 0, 0.5], ["P", "2d", "1/3", "2/3", 0.7624]], "relaxed_in": "r²SCAN", "starting_structure": "a calculated one from the Materials Project"}, "ground_state": {"method": "r²SCAN", "program": "dft", "energy_above_hull_meV_per_atom": 0, "magnetic_order": "none"}, "notes_on_the_results": {"notes": ["The remaining notes are on the crystal's structure and ground state.", "At its size, the gap in r²SCAN is typically 20 to 40% too narrow, by our tests, and can be under half the real one."]}, "run_times": {"this_property": ["r²SCAN single point with electric field gradients (6 atoms, 450 k-points): 7 s on 4 vCPUs (Intel Xeon)."]}}